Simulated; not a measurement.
{"formula": "Mn12O5F19", "space_group": "P1", "property": "electric field gradients and quadrupole couplings", "method": {"name": "r²SCAN+U (U = 1.7 eV on Mn)", "program": "dft", "known_error": "In our tests on 74 crystals, none a known magnet or with a U, 83 quadrupole couplings lay typically 10% from the measured ones, but small ones can be far off, and in four salts with nearly degenerate d orbitals Fe's Mössbauer splittings were mostly 1.6 to 3 times too large."}, "notes": ["The gradients are for atoms at rest. Vzz is the tensor's principal value of largest size. A coupling is the size of eQVzz/h, for the isotope's tabulated quadrupole moment Q (Stone, IAEA, INDC(NDS)-0833, 2021). A site's number counts its element's sites in the structure's order.", "The gradients are those of the magnetic state, whose order, uneven filling of the orbitals or slight distortion can give a site a gradient or an asymmetry that the structure's symmetry forbids. Where it makes a site's atoms differ, the largest is given. An NQR line leaves out the hyperfine field of that order, which would split it.", "The remaining notes are on the crystal's structure and ground state.", "r²SCAN+U can choose the wrong magnetic order, or give one to a crystal that really has none."], "caution": "Some of these results are doubtful; see the notes after them.", "structure": {"cell": {"a": 4.807, "b": 5.746, "c": 15.763, "alpha": 90.35, "beta": 90.03, "gamma": 93.31}, "sites": [["Mn", "1a", 0, 0, 0], ["Mn", "1a", 0.0142, 0.3162, 0.831], ["Mn", "1a", 0.0106, 0.3093, 0.1607], ["Mn", "1a", 0.0253, 0.9845, 0.6756], ["Mn", "1a", 0.0265, 0.0054, 0.337], ["Mn", "1a", 0.052, 0.3231, 0.4986], ["Mn", "1a", 0.5069, 0.7999, 0.5009], ["Mn", "1a", 0.5051, 0.4745, 0.3333], ["Mn", "1a", 0.5266, 0.488, 0.6592], ["Mn", "1a", 0.5318, 0.5212, 0.9971], ["Mn", "1a", 0.5342, 0.8387, 0.1641], ["Mn", "1a", 0.5618, 0.8345, 0.8359], ["O", "1a", 0.2272, 0.2704, 0.3971], ["O", "1a", 0.3077, 0.5467, 0.5506], ["O", "1a", 0.7421, 0.7961, 0.9411], ["O", "1a", 0.8041, 0.0502, 0.782], ["O", "1a", 0.8067, 0.0448, 0.1015], ["F", "1a", 0.2428, 0.0462, 0.8981], ["F", "1a", 0.2685, 0.273, 0.728], ["F", "1a", 0.258, 0.2654, 0.0482], ["F", "1a", 0.269, 0.0364, 0.5639], ["F", "1a", 0.2594, 0.0592, 0.2242], ["F", "1a", 0.2771, 0.7635, 0.0563], ["F", "1a", 0.2804, 0.5529, 0.2183], ["F", "1a", 0.3046, 0.5565, 0.8782], ["F", "1a", 0.2991, 0.7751, 0.39], ["F", "1a", 0.3344, 0.7833, 0.7299], ["F", "1a", 0.7445, 0.5474, 0.1134], ["F", "1a", 0.7568, 0.779, 0.6048], ["F", "1a", 0.7513, 0.7668, 0.2802], ["F", "1a", 0.7798, 0.5543, 0.7673], ["F", "1a", 0.7606, 0.5555, 0.443], ["F", "1a", 0.7753, 0.0447, 0.4553], ["F", "1a", 0.7809, 0.2566, 0.2736], ["F", "1a", 0.8028, 0.3004, 0.9413], ["F", "1a", 0.8369, 0.2835, 0.6062]], "relaxed_in": "r²SCAN+U (U = 1.7 eV on Mn)", "starting_structure": "a calculated one from the Materials Project"}, "values": {"sites": {"Mn1": {"Vzz_1e21_V_per_m2": 1.33, "asymmetry": 0.83, "Vzz_axis": "at 42° to its shortest bond (to O)", "isotope": "55Mn", "quadrupole_coupling_size_MHz": 10.6, "highest_NQR_line_MHz": 2.89}, "Mn2": {"Vzz_1e21_V_per_m2": 0.65, "asymmetry": 0.64, "Vzz_axis": "at 60° to its shortest bond (to O)", "isotope": "55Mn", "quadrupole_coupling_size_MHz": 5.22, "highest_NQR_line_MHz": 1.47}, "Mn3": {"Vzz_1e21_V_per_m2": -2.22, "asymmetry": 0.68, "Vzz_axis": "towards a neighbouring O", "isotope": "55Mn", "quadrupole_coupling_size_MHz": 17.7, "highest_NQR_line_MHz": 4.95}, "Mn4": {"Vzz_1e21_V_per_m2": 3.77, "asymmetry": 0.8, "Vzz_axis": "at 72° to its shortest bond (to F)", "isotope": "55Mn", "quadrupole_coupling_size_MHz": 30.1, "highest_NQR_line_MHz": 8.23}, "Mn5": {"Vzz_1e21_V_per_m2": -4.31, "asymmetry": 0.67, "Vzz_axis": "towards a neighbouring O", "isotope": "55Mn", "quadrupole_coupling_size_MHz": 34.4, "highest_NQR_line_MHz": 9.6}, "Mn6": {"Vzz_1e21_V_per_m2": 1.11, "asymmetry": 0.19, "Vzz_axis": "at 77° to its shortest bond (to O)", "isotope": "55Mn", "quadrupole_coupling_size_MHz": 8.83, "highest_NQR_line_MHz": 2.63}, "Mn7": {"Vzz_1e21_V_per_m2": 3.11, "asymmetry": 0.28, "Vzz_axis": "along its bonds to F and O", "isotope": "55Mn", "quadrupole_coupling_size_MHz": 24.8, "highest_NQR_line_MHz": 7.34}, "Mn8": {"Vzz_1e21_V_per_m2": -4.4, "asymmetry": 0.2, "Vzz_axis": "towards a neighbouring O", "isotope": "55Mn", "quadrupole_coupling_size_MHz": 35.1, "highest_NQR_line_MHz": 10.5}, "Mn9": {"Vzz_1e21_V_per_m2": 3.36, "asymmetry": 1.0, "isotope": "55Mn", "quadrupole_coupling_size_MHz": 26.8, "highest_NQR_line_MHz": 7.09}, "Mn10": {"Vzz_1e21_V_per_m2": 2.7, "asymmetry": 0.57, "Vzz_axis": "at 79° to its shortest bond (to O)", "isotope": "55Mn", "quadrupole_coupling_size_MHz": 21.6, "highest_NQR_line_MHz": 6.13}, "Mn11": {"Vzz_1e21_V_per_m2": -2.76, "asymmetry": 0.39, "Vzz_axis": "at 13° to its shortest bond (to O)", "isotope": "55Mn", "quadrupole_coupling_size_MHz": 22.0, "highest_NQR_line_MHz": 6.42}, "Mn12": {"Vzz_1e21_V_per_m2": 1.09, "asymmetry": 0.83, "Vzz_axis": "at 48° to its shortest bond (to O)", "isotope": "55Mn", "quadrupole_coupling_size_MHz": 8.69, "highest_NQR_line_MHz": 2.36}, "O1": {"Vzz_1e21_V_per_m2": 8.75, "asymmetry": 0.95, "isotope": "17O", "quadrupole_coupling_size_MHz": 5.42, "highest_NQR_line_MHz": 1.45}, "O2": {"Vzz_1e21_V_per_m2": -10.0, "asymmetry": 0.58, "isotope": "17O", "quadrupole_coupling_size_MHz": 6.19, "highest_NQR_line_MHz": 1.76}, "O3": {"Vzz_1e21_V_per_m2": -9.68, "asymmetry": 0.39, "isotope": "17O", "quadrupole_coupling_size_MHz": 5.99, "highest_NQR_line_MHz": 1.75}, "O4": {"Vzz_1e21_V_per_m2": -9.37, "asymmetry": 0.5, "isotope": "17O", "quadrupole_coupling_size_MHz": 5.8, "highest_NQR_line_MHz": 1.67}, "O5": {"Vzz_1e21_V_per_m2": -9.49, "asymmetry": 0.47, "isotope": "17O", "quadrupole_coupling_size_MHz": 5.87, "highest_NQR_line_MHz": 1.69}, "F1": {"Vzz_1e21_V_per_m2": -7.58, "asymmetry": 0.8}, "F2": {"Vzz_1e21_V_per_m2": -6.25, "asymmetry": 0.82}, "F3": {"Vzz_1e21_V_per_m2": -6.77, "asymmetry": 0.8}, "F4": {"Vzz_1e21_V_per_m2": -5.89, "asymmetry": 0.82}, "F5": {"Vzz_1e21_V_per_m2": -6.32, "asymmetry": 0.54}, "F6": {"Vzz_1e21_V_per_m2": -6.23, "asymmetry": 0.47}, "F7": {"Vzz_1e21_V_per_m2": -6.36, "asymmetry": 0.73}, "F8": {"Vzz_1e21_V_per_m2": 7.24, "asymmetry": 0.99}, "F9": {"Vzz_1e21_V_per_m2": -7.18, "asymmetry": 0.82}, "F10": {"Vzz_1e21_V_per_m2": -7.4, "asymmetry": 0.8}, "F11": {"Vzz_1e21_V_per_m2": -6.78, "asymmetry": 0.74}, "F12": {"Vzz_1e21_V_per_m2": -6.58, "asymmetry": 0.93}, "F13": {"Vzz_1e21_V_per_m2": -6.27, "asymmetry": 0.63}, "F14": {"Vzz_1e21_V_per_m2": -5.37, "asymmetry": 0.67}, "F15": {"Vzz_1e21_V_per_m2": -6.41, "asymmetry": 0.61}, "F16": {"Vzz_1e21_V_per_m2": 8.17, "asymmetry": 0.84}, "F17": {"Vzz_1e21_V_per_m2": -6.26, "asymmetry": 0.54}, "F18": {"Vzz_1e21_V_per_m2": -6.41, "asymmetry": 0.88}, "F19": {"Vzz_1e21_V_per_m2": -7.1, "asymmetry": 0.78}}}, "ground_state": {"method": "r²SCAN+U", "program": "dft", "energy_above_hull_meV_per_atom": 57, "magnetic_order": "ferromagnetic", "kind_of_order_is_decided_in_this_method": false}, "notes_on_the_results": {"notes": ["By Löwdin's projections, Mn4's d orbitals hold 5.14 electrons, and dxy + dx²−y² − (dxz + dyz)/2 − dz² is −0.01, with z along the axis of Vzz; Mn5's d orbitals hold 5.13 electrons, and dxy + dx²−y² − (dxz + dyz)/2 − dz² is +0.04, with z along the axis of Vzz; Mn8's d orbitals hold 5.15 electrons, and dxy + dx²−y² − (dxz + dyz)/2 − dz² is +0.01, with z along the axis of Vzz. These counts move charge from anions to cations, so they compare only between sites with like neighbours, and to about 0.03 electron. A positive imbalance makes Vzz more positive, but uneven p orbitals, which aren't counted, often outweigh it.", "At O1, O2, O3, O4, O5, F1, F2, F3, F4, F5, F6, F7, F8, F9, F10, F11, F12, F13, F14, F15, F16, F17, F18 and F19, a coarser mesh of k-points may change the gradient by up to a quarter, or by 0.04 × 10²¹ V/m² where it is small.", "Where the asymmetry is near 1, Vzz's sign and axis say little.", "The remaining notes are on the crystal's structure and ground state.", "The magnetic order is undecided, since the lowest states are too close to rank with confidence.", "The electrons with a U may settle in several states, and this is the lowest that a search found in this cell.", "The ground state's Fermi level lies about 0.3 eV below a gap of about 0.3 eV, with 2 holes between them for every 36 atoms.", "The crystal comes out as a metal with its U, which suits insulators: a U favours moments, and an order of charges or orbitals that would open a gap can be missed."]}, "run_times": {"this_property": ["r²SCAN+U single point with electric field gradients, 2 runs (36 atoms, spin-polarised): 13 min (140 k-points) and 23 min (240 k-points) on 16 vCPUs (Intel Xeon).", "r²SCAN+U single point (36 atoms, 200 k-points, spin-polarised): 24 min on 16 vCPUs (Intel Xeon).", "Together these used 16 vCPU-hours."]}}